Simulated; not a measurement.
{"formula": "K2Ca(CO3)2", "space_group": "R-3m", "property": "relaxed structure and formation energy", "method": {"name": "r²SCAN", "program": "dft", "known_error": "On oxides and halides in our tests, it missed measured formation enthalpies by 0.07 eV per atom and volumes by 1% on average. Its competing phases and elements may have used any of our builds. Put on one zero, their energies agreed within 0.13 meV per atom in nine of ten, but about one magnetic run in fifty ended in another state."}, "notes": ["A learned potential took the relaxation's first steps, and DFT finished it. No distortion of lower symmetry was looked for, except any that an order of spins or orbitals brings, so the crystal may be unstable against one.", "The hull is built from a list of measured and predicted phases of these elements, in the same method. Most of those were relaxed by a learned potential and then loosely by DFT, which in a few left the potential's cell as it was.", "The formation energy is relative to bcc K, fcc Ca, graphite and O₂ molecules.", "Our list of phases has no other structure of this formula, so none was compared.", "The gap in r²SCAN is typically 20 to 30% too narrow, by our tests."], "structure": {"cell": {"a": 5.381, "c": 17.994}, "sites": [["K", "6c", 0, 0, 0.2088], ["Ca", "3a", 0, 0, 0], ["C", "6c", 0, 0, 0.4125], ["O", "18h", 0.1382, 0.8618, 0.5871]], "relaxed_in": "r²SCAN", "before_relaxation": {"source": "a measured one from the Crystallography Open Database", "space_group": "R-3m", "cell": {"a": 5.382, "c": 18.156}, "sites": [["K", "6c", 0, 0, 0.2093], ["Ca", "3a", 0, 0, 0], ["C", "6c", 0, 0, 0.4117], ["O", "18h", 0.1378, 0.8622, 0.5875]]}}, "values": {"formation_energy_eV_per_atom": -2.175, "energy_above_hull_meV_per_atom": 0, "cohesive_energy_eV_per_atom": 5.45, "band_gap_eV": 5.14, "gap_is_direct": true, "least_direct_gap_eV": 5.14, "density_g_per_cm3": 2.63, "volume_Å3_per_atom": 13.67, "magnetic_order": "none", "dimensions_of_bonding": 3, "is_polar": false, "nearest_neighbours_Å": {"C–O": 1.29, "Ca–O": 2.31, "K–O": 2.82}, "neighbours": {"K": "9 O (6 at 2.82 and 3 at 2.95 Å), 4 C (3 at 3.21 and 1 at 3.67 Å) and 3 K at 3.46 Å [3 more C at 3.88 Å]", "Ca": "6 O at 2.31 Å [CaO₆ octahedron, angles 86 to 94°]", "C": "3 O at 1.29 Å and 4 K (3 at 3.21 and 1 at 3.67 Å)", "O": "1 C at 1.29 Å, 1 Ca at 2.31 Å and 3 K (2 at 2.82 and 1 at 2.95 Å)"}, "shortest_distances_of_other_pairs_Å": {"K–Ca": 3.76}, "lowest_mixture_of_other_formulas": [{"formula": "K2Ca2(CO3)3", "space_group": "R3", "share_of_atoms": 0.727, "formation_energy_eV_per_atom": -2.249, "structure_is_from": "the Materials Project"}, {"formula": "K2CO3", "space_group": "P2_1/c", "share_of_atoms": 0.273, "formation_energy_eV_per_atom": -1.914, "structure_is_from": "the Materials Project"}], "energy_above_that_mixture_meV_per_atom": -18}, "measured": ["Measured at an unlisted temperature: a = 5.382 Å and c = 18.156 Å (Effenberger and Langhof, Acta Crystallographica C, 1984; COD 9016684). The relaxed volume is 0.9% smaller. In the measured cell, the relaxed fractional coordinates put every atom within 0.02 Å of its measured place.", "The measured bulk modulus is 48.8 GPa, at 298 K, by x-ray diffraction under pressure, on a single crystal (Likhacheva et al., 2024).", "The measured refractive index is 1.453, for visible light polarised along c (quoted by Fleischer et al., U.S. Geological Survey Bulletin 1627, 1984).", "The measured refractive index is 1.605, for visible light polarised in the basal plane (quoted by Fleischer et al., U.S. Geological Survey Bulletin 1627, 1984).", "Measured: density 2.61 g/cm³ (buetschliite).", "Measured: volume 13.83 Å³/atom (diffraction).", "Measured: volume 13.76 Å³/atom (diffraction)."], "notes_on_the_results": {"notes": ["Through its 6 O, Ca shares corners with 6 C. Through its 3 O, C shares corners with 3 Ca. That count leaves out K.", "The relaxed crystal is itself among the listed phases, one from the Materials Project, and the Materials Project or the COD lists a sample in its space group.", "No moments survive from a start with parallel spins.", "The band gap is direct, at Γ."]}, "run_times": {"relaxation_and_ground_state": ["r²SCAN single point, 2 runs (11 atoms): 8 s (245 k-points) and 10 s (108 k-points, spin-polarised) on 4 vCPUs (AMD EPYC).", "r²SCAN relaxation (11 atoms, 108 k-points, 6 steps): 10 s on 4 vCPUs (AMD EPYC).", "r²SCAN single point with band energies, 2 runs (11 atoms, 108 k-points): 6 s (bands at 13 k-points) and 8 s (bands at 60 k-points) on 4 vCPUs (AMD EPYC).", "Together these used 2.8 vCPU-minutes."]}}